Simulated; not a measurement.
{"material": "amorphous SiO₂/largely crystalline HfO₂ with an oxide layer of 75% Nb and 25% Ba", "family": "dipole layers between amorphous silica and largely crystalline hafnia", "design": {"dopant": "Nb", "codopant": "Ba", "share": 25}, "added_cations_1e14_per_cm2": {"Ba": 1.81, "Nb": 5.44}, "method": "Learned potentials made this structure. NEP89 quenched the two films, and PET-MAD relaxed them, and then, with every mass set to 25 u, melted the middle of the stack at 5000 K, held it at 3200 K for 4.5 ps, cooled it to 1400 K in 9 ps and then to 100 K, and relaxed it. r²SCAN at 500 eV (PAW, Γ point, dipole correction) then relaxed it for up to 12 steps, towards 0.12 eV/Å. Atoms tagged 0 stayed where the potentials put them, and those tagged 2 moved as one body. The undoped stacks' and crystalline oxides' values were calculated beforehand in the DFT code, with the same PAW files. A threshold shift is the vacuum step of a blank, which is the same stack with a layer of HfO₂, less this stack's.", "check_against_measurements": "This method missed its check: for six elements, differences between mean shifts were 0.32 V off, where 0.25 was allowed and predicting no change gives 0.44. That supports a large change's direction, and not its size. The other quantities are unchecked. No measured shift was compared for Ba. No measured shift was compared for Nb.", "limits": "There is no silicon channel, gate metal or fixed charge, and the layer was put at the interface by hand. The potentials have no explicit long-range electrostatics. PET-MAD's energies favour large dipoles more than r²SCAN's do, so it probably exaggerates differences between layers. The slab's free faces can set its gap. The melt's height is fixed by an assumed volume for each oxide, which the added thickness mostly repeats.", "note": "This is one small glass. Its step scatters from glass to glass by 0.6 to 1.2 V, depending on the layer, so only the mean of many is a prediction. A state's shares are as the DFT code divides it among the atoms, and another division would give other shares.", "zero_of_the_shifts": "The blank only adds HfO₂ to HfO₂, which should shift nothing, yet its vacuum step lies 0.26 ± 0.05 V from that of the stack with no layer, for an unknown cause. So the zero of these shifts is unsure by about that much, and those from the blank were mostly more negative than the measured ones.", "threshold_shift_of_all_cells_V": {"mean": -0.672, "standard_error": 0.066, "cells": 127, "mean_from_the_stack_with_no_layer": -0.406}, "r2SCAN": {"vacuum_step_hafnia_less_silica_eV": -1.033, "slab_gap_eV": 3.128, "highest_filled_state_shares": {"O": 0.92, "Si": 0.06, "Hf": 0.0, "Nb": 0.0, "Ba": 0.02}, "lowest_empty_state_shares": {"O": 0.32, "Si": 0.0, "Hf": 0.04, "Nb": 0.64, "Ba": 0.0}, "threshold_shift_V": -0.555, "largest_force_left_eV_per_angstrom": 0.118, "dopants": {"Ba": {"effective_coordination_number": 5.88, "oxygen_bond_angstrom": 2.744, "share_of_its_oxygens_on_Si": 0.55, "share_of_its_oxygens_on_Hf": 0.27}, "Nb": {"effective_coordination_number": 4.57, "oxygen_bond_angstrom": 1.91, "share_of_its_oxygens_on_Si": 0.17, "share_of_its_oxygens_on_Hf": 0.61}}, "Si_O_Si_bridges": 45, "oxygens_on_one_Si": 6, "O_O_bonds": 0}, "structure_from_the_learned_potentials": {"cell_angstrom": [10.5, 10.5, 30.0], "elements": "O Si O O Si O O O O O O O Si Si O O Si Si O O Si O O O O O O Si Si O Si Si O Si Si Si O Si O O O Si Si O O O O O Si Si O O Si Si O O O O O O Si O O O O Si O O O O Si O O O O Hf O O Hf O O O O O O O Hf O O O O O O Hf O O O O Hf O O O Hf Hf O O Hf Hf O O O O O O O O Hf O Hf O Hf Hf O Hf O Hf O Hf O Hf Hf O Hf O O Hf O Hf Hf O O Hf O Hf Nb O Ba O O O Nb O O O O Nb O O O O O O O Nb O O Ba Nb Nb", "tags": "1110101000100111000001001001111110110001010111110001001000010100101100101222221122111122212121221122121111222111111212221222212121112121222112111111111111111111111111111", "positions_angstrom": [[2.36, 5.519, 10.232], [1.729, 6.648, 11.144], [10.364, 1.62, 10.655], [10.174, 3.996, 5.415], [6.25, 1.832, 11.831], [6.128, 1.006, 5.893], [5.679, 1.759, 10.321], [4.032, 7.667, 8.516], [0.287, 7.834, 7.731], [8.171, 8.088, 8.081], [5.876, 0.378, 12.436], [9.475, 1.37, 5.806], [5.433, 10.312, 6.788], [3.169, 4.218, 9.735], [9.622, 8.723, 10.141], [8.97, 0.047, 12.253], [9.619, 8.668, 8.481], [2.504, 10.096, 7.049], [2.319, 4.42, 5.794], [2.261, 8.677, 6.247], [0.765, 8.012, 6.187], [6.753, 6.949, 10.067], [1.303, 0.606, 6.676], [10.314, 9.224, 5.576], [8.341, 7.125, 12.066], [5.412, 8.695, 6.47], [7.575, 3.194, 5.717], [0.904, 7.365, 13.821], [4.987, 9.535, 12.091], [4.549, 4.269, 10.597], [6.767, 6.984, 11.663], [8.886, 1.131, 11.05], [10.21, 4.087, 9.987], [4.936, 7.294, 7.212], [4.924, 4.478, 12.193], [0.651, 3.053, 10.836], [6.409, 2.52, 8.02], [6.594, 1.3, 9.081], [6.242, 6.45, 7.66], [2.159, 2.982, 10.157], [8.523, 5.543, 8.639], [9.715, 7.813, 11.5], [10.264, 0.127, 6.46], [8.026, 0.834, 9.703], [0.631, 3.438, 12.382], [3.871, 9.449, 13.253], [6.207, 5.569, 12.257], [5.998, 8.284, 12.152], [9.132, 2.937, 6.124], [0.816, 5.0, 6.048], [6.099, 10.469, 8.27], [2.282, 8.038, 10.532], [6.217, 2.586, 6.394], [9.75, 4.507, 8.513], [1.914, 6.648, 12.757], [9.269, 3.171, 7.728], [0.504, 5.069, 7.646], [4.152, 6.164, 6.336], [0.719, 6.55, 5.483], [4.367, 9.525, 10.577], [3.755, 4.588, 6.566], [10.411, 6.346, 14.617], [2.544, 9.824, 8.641], [3.454, 4.271, 8.13], [0.112, 6.566, 10.977], [7.463, 6.754, 8.652], [5.612, 3.032, 12.676], [7.856, 2.24, 11.771], [3.888, 0.28, 6.646], [4.923, 3.544, 6.068], [3.35, 8.75, 9.559], [9.679, 10.195, 7.923], [1.807, 1.192, 19.511], [2.698, 2.437, 22.565], [10.472, 2.428, 22.759], [4.102, 7.678, 23.055], [2.73, 0.68, 24.516], [7.982, 0.68, 24.516], [8.293, 2.323, 16.768], [3.731, 9.633, 18.717], [10.466, 5.925, 22.764], [7.976, 4.179, 24.53], [4.195, 7.852, 16.744], [4.22, 2.503, 18.756], [2.674, 2.78, 16.667], [1.441, 0.178, 17.256], [9.349, 4.175, 23.055], [2.726, 4.177, 24.525], [0.292, 0.673, 24.574], [7.793, 6.404, 15.52], [2.69, 5.922, 22.568], [8.402, 9.278, 14.965], [7.94, 5.923, 22.569], [7.92, 5.653, 20.248], [7.949, 2.439, 22.569], [10.473, 9.423, 22.756], [3.801, 5.854, 18.753], [1.019, 6.659, 19.82], [1.44, 2.428, 24.147], [7.979, 7.676, 24.52], [0.749, 9.357, 19.613], [5.538, 7.683, 24.585], [4.903, 7.717, 18.828], [10.451, 0.567, 18.57], [0.094, 2.609, 17.582], [9.099, 4.147, 20.938], [4.102, 4.179, 23.054], [6.691, 2.431, 24.152], [5.219, 9.428, 22.763], [0.87, 5.326, 16.912], [9.283, 0.68, 20.935], [6.626, 8.171, 17.283], [8.85, 7.59, 20.746], [6.128, 8.605, 20.052], [6.641, 0.875, 20.538], [0.288, 7.676, 24.58], [5.429, 4.252, 18.452], [5.542, 0.679, 24.577], [9.354, 7.674, 23.052], [5.535, 4.179, 24.584], [7.632, 9.716, 20.523], [4.108, 0.681, 23.051], [2.727, 7.676, 24.522], [6.686, 5.928, 24.155], [5.223, 2.432, 22.762], [7.963, 2.345, 20.471], [5.216, 5.931, 22.768], [2.616, 9.63, 20.375], [2.697, 9.426, 22.566], [2.672, 5.816, 20.37], [10.064, 7.725, 19.098], [8.696, 1.836, 18.7], [1.439, 9.423, 24.147], [6.935, 0.502, 16.766], [7.949, 9.426, 22.568], [3.119, 2.457, 20.424], [0.285, 4.175, 24.581], [9.359, 0.675, 23.05], [6.689, 9.428, 24.149], [3.811, 0.644, 21.014], [3.586, 7.742, 20.665], [1.435, 5.923, 24.151], [3.945, 4.233, 20.985], [3.189, 0.805, 17.56], [1.452, 3.764, 17.692], [9.751, 7.834, 17.053], [8.85, 4.334, 13.348], [5.147, 7.572, 14.484], [3.829, 10.458, 15.831], [6.664, 3.23, 17.323], [8.013, 9.573, 16.804], [3.726, 4.672, 13.163], [10.474, 8.365, 12.855], [8.564, 1.887, 14.648], [0.622, 0.573, 14.198], [5.996, 6.841, 15.971], [6.717, 3.898, 20.009], [1.82, 3.967, 19.559], [6.264, 6.133, 19.109], [9.018, 5.906, 18.528], [9.005, 4.195, 16.121], [9.479, 0.404, 16.666], [8.764, 9.549, 18.757], [3.658, 8.742, 15.106], [5.29, 5.305, 16.576], [1.857, 8.18, 14.861], [2.571, 2.576, 13.953], [9.524, 5.999, 16.42], [9.395, 0.278, 14.162]]}, "structure_after_r2SCAN": {"cell_angstrom": [10.5, 10.5, 30.0], "elements": "O Si O O Si O O O O O O O Si Si O O Si Si O O Si O O O O O O Si Si O Si Si O Si Si Si O Si O O O Si Si O O O O O Si Si O O Si Si O O O O O O Si O O O O Si O O O O Si O O O O Hf O O Hf O O O O O O O Hf O O O O O O Hf O O O O Hf O O O Hf Hf O O Hf Hf O O O O O O O O Hf O Hf O Hf Hf O Hf O Hf O Hf O Hf Hf O Hf O O Hf O Hf Hf O O Hf O Hf Nb O Ba O O O Nb O O O O Nb O O O O O O O Nb O O Ba Nb Nb", "tags": "1110101000100111000001001001111110110001010111110001001000010100101100101222221122111122212121221122121111222111111212221222212121112121222112111111111111111111111111111", "positions_angstrom": [[2.391, 5.531, 10.214], [1.771, 6.666, 11.121], [10.395, 1.622, 10.567], [10.174, 3.996, 5.415], [6.305, 1.877, 11.805], [6.128, 1.006, 5.893], [5.687, 1.781, 10.314], [4.032, 7.667, 8.516], [0.287, 7.834, 7.731], [8.171, 8.088, 8.081], [5.878, 0.444, 12.425], [9.475, 1.37, 5.806], [5.433, 10.312, 6.788], [3.204, 4.233, 9.733], [9.648, 8.732, 10.126], [9.012, 0.06, 12.19], [9.619, 8.668, 8.481], [2.504, 10.096, 7.049], [2.319, 4.42, 5.794], [2.261, 8.677, 6.247], [0.765, 8.012, 6.187], [6.764, 6.95, 10.065], [1.303, 0.606, 6.676], [10.314, 9.224, 5.576], [8.391, 7.148, 12.048], [5.412, 8.695, 6.47], [7.575, 3.194, 5.717], [0.97, 7.406, 13.759], [5.042, 9.585, 12.021], [4.602, 4.305, 10.562], [6.814, 7.034, 11.657], [8.922, 1.136, 10.995], [10.231, 4.1, 9.985], [4.936, 7.294, 7.212], [4.967, 4.522, 12.163], [0.689, 3.042, 10.795], [6.409, 2.52, 8.02], [6.594, 1.3, 9.081], [6.242, 6.45, 7.66], [2.206, 2.985, 10.136], [8.523, 5.543, 8.639], [9.762, 7.841, 11.488], [10.264, 0.127, 6.46], [8.032, 0.828, 9.67], [0.692, 3.401, 12.341], [3.874, 9.456, 13.123], [6.224, 5.638, 12.254], [6.103, 8.382, 12.094], [9.132, 2.937, 6.124], [0.816, 5.0, 6.048], [6.099, 10.469, 8.27], [2.322, 8.06, 10.53], [6.217, 2.586, 6.394], [9.75, 4.507, 8.513], [1.991, 6.674, 12.724], [9.269, 3.171, 7.728], [0.504, 5.069, 7.646], [4.152, 6.164, 6.336], [0.719, 6.55, 5.483], [4.426, 9.558, 10.51], [3.755, 4.588, 6.566], [10.459, 6.365, 14.478], [2.544, 9.824, 8.641], [3.454, 4.271, 8.13], [0.151, 6.582, 10.972], [7.463, 6.754, 8.652], [5.692, 3.096, 12.638], [7.905, 2.272, 11.691], [3.888, 0.28, 6.646], [4.923, 3.544, 6.068], [3.373, 8.767, 9.546], [9.679, 10.195, 7.923], [1.946, 1.207, 19.235], [2.818, 2.477, 22.303], [10.592, 2.468, 22.498], [4.222, 7.718, 22.793], [2.85, 0.72, 24.254], [8.102, 0.72, 24.254], [8.388, 2.34, 16.536], [3.863, 9.661, 18.48], [10.586, 5.965, 22.502], [8.096, 4.219, 24.269], [4.303, 7.847, 16.572], [4.344, 2.527, 18.531], [2.865, 2.804, 16.413], [1.623, 0.226, 16.944], [9.469, 4.215, 22.793], [2.846, 4.217, 24.264], [0.411, 0.713, 24.313], [7.862, 6.402, 15.34], [2.809, 5.962, 22.306], [8.452, 9.273, 14.773], [8.059, 5.963, 22.308], [8.028, 5.698, 20.038], [8.068, 2.479, 22.308], [10.592, 9.463, 22.494], [3.913, 5.872, 18.521], [1.143, 6.69, 19.549], [1.559, 2.468, 23.885], [8.098, 7.716, 24.258], [0.896, 9.394, 19.306], [5.657, 7.723, 24.323], [5.021, 7.737, 18.623], [10.637, 0.596, 18.236], [0.305, 2.622, 17.25], [9.231, 4.198, 20.677], [4.222, 4.219, 22.793], [6.81, 2.471, 23.89], [5.338, 9.468, 22.501], [0.968, 5.35, 16.698], [9.4, 0.719, 20.698], [6.721, 8.179, 17.054], [9.0, 7.635, 20.51], [6.285, 8.619, 19.812], [6.789, 0.924, 20.223], [0.407, 7.716, 24.318], [5.544, 4.275, 18.264], [5.662, 0.719, 24.316], [9.474, 7.714, 22.79], [5.655, 4.219, 24.322], [7.77, 9.765, 20.266], [4.228, 0.721, 22.789], [2.846, 7.716, 24.26], [6.806, 5.968, 23.893], [5.343, 2.472, 22.5], [8.117, 2.386, 20.198], [5.335, 5.971, 22.507], [2.746, 9.665, 20.119], [2.816, 9.466, 22.305], [2.78, 5.838, 20.122], [10.198, 7.777, 18.861], [8.918, 1.891, 18.442], [1.558, 9.463, 23.885], [7.056, 0.524, 16.586], [8.068, 9.466, 22.306], [3.221, 2.491, 20.18], [0.404, 4.215, 24.319], [9.479, 0.715, 22.788], [6.808, 9.468, 23.887], [3.926, 0.681, 20.756], [3.712, 7.77, 20.422], [1.554, 5.963, 23.889], [4.076, 4.262, 20.718], [3.369, 0.855, 17.322], [1.631, 3.804, 17.427], [9.866, 7.867, 16.835], [8.935, 4.387, 13.188], [5.145, 7.544, 14.299], [4.037, 10.46, 15.642], [6.784, 3.246, 17.147], [8.09, 9.558, 16.595], [3.747, 4.673, 13.107], [10.552, 8.42, 12.805], [8.666, 1.938, 14.445], [0.758, 0.589, 13.996], [6.06, 6.827, 15.756], [6.843, 3.944, 19.812], [1.926, 3.987, 19.322], [6.385, 6.156, 18.876], [9.119, 5.942, 18.298], [9.104, 4.205, 15.934], [9.603, 0.407, 16.352], [8.901, 9.601, 18.504], [3.719, 8.748, 14.962], [5.38, 5.289, 16.365], [1.897, 8.222, 14.816], [2.719, 2.432, 13.746], [9.59, 6.008, 16.269], [9.529, 0.31, 14.092]]}, "run_times": ["melt and quench of 2 cells with the learned potential PET-MAD, 64 runs (169 atoms): 2,236 to 5,344 s each on 4 vCPUs (AMD EPYC, Intel Xeon).", "r²SCAN relaxation, 127 runs (169 atoms): 127 to 1,087 s each on 16 vCPUs (AMD EPYC, Intel Xeon).", "HSE06 single point, 4 runs (169 atoms): 777 to 958 s each on 16 vCPUs (Intel Xeon)."]}